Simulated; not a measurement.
{"formula": "SnTe2", "space_group": "I-42d", "property": "electric field gradients and quadrupole couplings", "method": {"name": "r²SCAN+rVV10", "program": "dft", "known_error": "In our tests on 74 crystals, 83 quadrupole couplings of various elements lay typically 10% from the measured ones, and within 25% four times in five, though small ones can be far off."}, "notes": ["The gradients are for atoms at rest. Vzz is the tensor's principal value of largest size.", "Spin–orbit coupling is left out, which can move the gradients at and beside Sn and Te. In our tests it moved some heavy elements' by next to nothing, and Bi's in Bi₂Se₃ by over half.", "The remaining notes are on the crystal's structure and ground state.", "Without spin–orbit coupling, a narrow gap in r²SCAN+rVV10 of a compound of Sb, Te, Hg or Tl can be too wide as well as too narrow.", "With spin–orbit coupling a gap in r²SCAN+rVV10 is usually too narrow, so it needn't be nearer the real one than the gap without."], "values": {"sites": {"Sn": {"Vzz_1e21_V_per_m2": 1.33, "asymmetry": 0.0, "Vzz_axis": "along c"}, "Te": {"Vzz_1e21_V_per_m2": -61.2, "asymmetry": 0.36}}}, "structure": {"cell": {"a": 6.184, "c": 11.783}, "sites": [["Sn", "4a", 0, 0, 0], ["Te", "8d", 0.2852, 0.25, 0.125]], "relaxed_in": "r²SCAN+rVV10", "starting_structure": "a calculated one from the Open Quantum Materials Database"}, "ground_state": {"method": "r²SCAN+rVV10", "program": "dft", "energy_above_hull_meV_per_atom": 64, "magnetic_order": "none"}, "notes_on_the_results": {"notes": ["By Löwdin's projections, Sn's p orbital along the axis of Vzz holds 0.76 electrons, and the two across it 0.76 each on average. These counts move charge from anions to cations, so they compare only between sites with like neighbours, and to about 0.03 electron. In our tests an imbalance of under 0.2 electron followed the gradient poorly.", "The remaining notes are on the crystal's structure and ground state.", "Another structure of this formula, one built by analogy with a form of SnS₂, in space group P6_3mc, lies 21 meV per atom below the crystal."]}, "run_times": {"this_property": ["r²SCAN+rVV10 single point with electric field gradients (6 atoms, 200 k-points): 16 s on 4 vCPUs (AMD EPYC).", "r²SCAN+rVV10 single point (6 atoms, 200 k-points): 18 s on 4 vCPUs (AMD EPYC).", "Together these used 2.3 vCPU-minutes."]}}